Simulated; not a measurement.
{"formula": "SrCuBi2", "space_group": "P4/nmm", "property": "relaxed structure and formation energy", "method": {"name": "r²SCAN+rVV10", "program": "our DFT code"}, "notes": ["A learned potential took the relaxation's first steps, and DFT finished it. No distortion of lower symmetry was looked for, except any that an order of spins or orbitals brings, so the crystal may be unstable against one.", "The values with spin–orbit coupling rest on a further run, with no atom moved. All the others leave it out. In our tests on six compounds, our DFT code and VASP differed by 0.01 eV per atom on average in the coupling's effect on the formation energy.", "The hull is built from a list of measured and predicted phases of these elements, in the same method. Most of those were relaxed by a learned potential and then loosely by DFT, which in a few left the potential's cell as it was.", "In our tests the cohesive energies of 22 transition metals missed by 0.4 eV per atom on average, and a compound carries its elements' errors in proportion.", "Without spin–orbit coupling, which lowers free atoms of Tl, Pb, Bi and Po, the cohesive energy is too high.", "The states at the Fermi level are averaged over about 0.1 eV.", "A label such as Bi1 counts that element's sites, in the structure's order.", "The formation energy is relative to fcc Sr (ferromagnetic in r²SCAN+rVV10, unlike the real metal; the moments lower that metal by about 8 meV per Sr atom), fcc Cu and rhombohedral Bi.", "Our list of phases has no other structure of this formula, so none was compared."], "structure": {"origin_choice": 2, "cell": {"a": 4.583, "c": 10.512}, "sites": [["Sr", "2c", 0.25, 0.25, 0.2386], ["Cu", "2a", 0.75, 0.25, 0], ["Bi", "2b", 0.75, 0.25, 0.5], ["Bi", "2c", 0.25, 0.25, 0.8624]], "relaxed_in": "r²SCAN+rVV10", "before_relaxation": {"source": "a calculated one from the Alexandria database", "space_group": "P4/nmm", "origin_choice": 2, "cell": {"a": 4.667, "c": 10.482}, "sites": [["Sr", "2c", 0.25, 0.25, 0.2359], ["Cu", "2a", 0.75, 0.25, 0], ["Bi", "2b", 0.75, 0.25, 0.5], ["Bi", "2c", 0.25, 0.25, 0.8577]]}}, "values": {"formation_energy_eV_per_atom": -0.459, "energy_above_hull_meV_per_atom": 86, "cohesive_energy_eV_per_atom": 3.25, "band_gap_eV": 0.0, "states_at_fermi_level_per_eV_per_atom": 0.44, "unenhanced_sommerfeld_coefficient_mJ_per_K2_per_mol_of_atoms": 1.04, "density_g_per_cm3": 8.56, "volume_Å3_per_atom": 27.59, "magnetic_order": "none", "formation_energy_with_spin_orbit_eV_per_atom": -0.472, "band_gap_with_spin_orbit_eV": 0.0, "states_at_fermi_level_with_spin_orbit_per_eV_per_atom": 0.47, "dimensions_of_bonding": 3, "is_polar": false, "nearest_neighbours_Å": {"Cu–Bi": 2.71, "Bi–Bi": 3.24, "Sr–Cu": 3.4}, "neighbours": {"Sr": "4 Cu at 3.40 Å and 8 Bi (4 at 3.41 and 4 at 3.58 Å) [1 more Bi at 3.95 Å]", "Cu": "4 Bi at 2.71 Å, 4 Cu at 3.24 Å and 4 Sr at 3.40 Å", "Bi1": "4 Bi at 3.24 Å and 4 Sr at 3.58 Å", "Bi2": "4 Cu at 2.71 Å and 4 Sr at 3.41 Å [1 more Sr at 3.95 Å]"}, "lowest_mixture_of_other_formulas": [{"formula": "SrBi2", "space_group": "P2_1/m", "share_of_atoms": 0.75, "formation_energy_eV_per_atom": -0.726, "structure_is_by_analogy": true}, {"formula": "Cu", "share_of_atoms": 0.25}], "energy_above_that_mixture_meV_per_atom": 86}, "notes_on_the_results": {"notes": ["No moments survive from a start with parallel spins."], "on_the_method": {"known_error": "On compounds with a large volume per atom in our tests, it missed measured formation enthalpies by 0.06 eV per atom and volumes by 1.7% on average. Its competing phases and elements may have used any of our builds. Put on one zero, their energies agreed within 0.13 meV per atom in nine of ten, but about one magnetic run in fifty ended in another state."}}, "run_times": {"relaxation_and_ground_state": ["The learned potential PET-MAD, first guess at the structure, which DFT may not use (8 atoms): 10 s on 4 vCPUs (AMD EPYC).", "Our DFT code, r²SCAN+rVV10 single point, 4 runs (8 atoms): from 7 s (144 k-points, light settings) to 16 s (384 k-points) on 4 vCPUs (AMD EPYC), summing to 47 s.", "Our DFT code, r²SCAN+rVV10 relaxation, 2 runs (8 atoms): 11 s (384 k-points, 5 steps) and 14 s (192 k-points, 6 steps) on 16 vCPUs (AMD EPYC).", "Our DFT code, r²SCAN+rVV10 single point with band energies (8 atoms, 196 k-points, bands at 121 k-points): 10 s on 16 vCPUs (AMD EPYC).", "Our DFT code, r²SCAN+rVV10 single point with density of states (8 atoms, 147 k-points, 1,176-point k-mesh for the density of states): 12 s on 16 vCPUs (AMD EPYC).", "Our DFT code, r²SCAN+rVV10+SOC single point with density of states (8 atoms, 147 k-points, 1,176-point k-mesh for the density of states): 27 s on 16 vCPUs (AMD EPYC).", "Together these used 24 vCPU-minutes."]}}